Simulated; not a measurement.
{"formula": "GeTeSe", "space_group": "C2/m", "property": "plasma frequency and Fermi velocity", "method": {"name": "r²SCAN+rVV10", "program": "The DFT code and BoltzTraP2 26.3.1", "known_error": "In our tests on 28 metals, its plasma frequencies missed the measured ones by 13% in the median and were mostly too high, most of all in the magnets Fe and FeSn, at 1.7 and 2.6 times the measured."}, "notes": ["BoltzTraP2 interpolated the bands from 861 irreducible k-points. The sums over the Fermi surface are at 300 K, without spin–orbit coupling. The plasma frequency is Drude's, unscreened. All electrons are taken to have one mean free path λ, which isn't calculated. Correlations that make electrons heavier are left out."], "values": {"plasma_frequency_eV": 2.65, "rms_fermi_velocity_1e5_m_per_s": 3.94, "resistivity_times_mean_free_path_1e-16_ohm_m2": 34.3, "lowest_plasma_frequency_eV": 1.73, "highest_plasma_frequency_eV": 3.36, "resistivity_times_mean_free_path_along_best_axis_1e-16_ohm_m2": 26.8, "resistivity_times_mean_free_path_along_worst_axis_1e-16_ohm_m2": 67.9}, "structure": {"cell": {"a": 14.567, "b": 3.702, "c": 6.465, "beta": 93.72}, "sites": [["Ge", "4i", 0.1024, 0, 0.1345], ["Te", "4i", 0.0636, 0, 0.7324], ["Se", "4i", 0.3047, 0, 0.737]], "relaxed_in": "r²SCAN+rVV10", "starting_structure": "a calculated one from the Alexandria database"}, "ground_state": {"method": "r²SCAN+rVV10", "program": "dft", "energy_above_hull_meV_per_atom": 59, "magnetic_order": "none"}, "notes_on_the_results": {"notes": ["The plasma frequency is 3.36 eV along b, 2.60 at 8° from the normal to the ab plane and 1.73 at 8° from a, with a root mean square of 2.65. On their own k-mesh, these sums have 0.50 states per eV and atom at the Fermi level.", "The resistivity times λ is 26.8 × 10⁻¹⁶ Ω m² along b, 28.3 at 8° from the normal to the ab plane and 67.9 at 8° from a, with a harmonic mean of 34.3."]}, "run_times": {"this_property": ["r²SCAN+rVV10 single point with band energies, 5 runs (6 atoms, 270 k-points): from 8 s (bands at 313 k-points) to 22 s (bands at 861 k-points) on 16 vCPUs (AMD EPYC), summing to 67 s.", "BoltzTraP2, band interpolation and Boltzmann transport, 3 runs (6 atoms, 4 bands): from 4 s (138 irreducible k-points) to 6 s (861 irreducible k-points) on 4 vCPUs (Intel Xeon), summing to 15 s.", "Together these used 19 vCPU-minutes."]}}